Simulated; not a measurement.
{"formula": "Y2AsO", "space_group": "Pmmn", "property": "Bader charges", "method": {"name": "r²SCAN, with Bader's analysis of the density", "program": "our DFT code", "known_error": "In our tests on over 100 crystals, our DFT code's and VASP's mean charges of an element differed by 0.01 e in the median, and by about 0.3 e at most, in perchlorates, where our DFT code's match a calculation with all the electrons."}, "notes": ["Sites are numbered by element in the order of the structure's list, and are given only where an element's atoms differ by 0.05 e or more.", "A Bader charge is not an oxidation state: in a salt it's usually smaller, and in an alloy it also counts how the atoms share the space.", "Our own script averages the atoms' charges, and gives any maximum of the density on a bond between two like atoms of a non-metal or metalloid to those atoms.", "Electrons between the atoms, as in an electride, count as an atom's unless the density has a maximum there."], "values": {"mean_charges_e": {"Y": 1.8, "As": -2.12, "O": -1.47}, "charges_of_unlike_sites_e": {"Y1": 1.53, "Y2": 2.06}, "mean_basin_volumes_Å3": {"Y": 16.0, "As": 36.2, "O": 15.7}}, "structure": {"origin_choice": 2, "cell": {"a": 3.858, "b": 4.171, "c": 10.424}, "sites": [["Y", "2a", 0.25, 0.25, 0.106], ["Y", "2b", 0.25, 0.75, 0.4026], ["As", "2a", 0.25, 0.25, 0.8239], ["O", "2a", 0.25, 0.25, 0.4822]], "relaxed_in": "r²SCAN", "starting_structure": "a calculated one from the Alexandria database"}, "ground_state": {"method": "r²SCAN", "program": "our DFT code", "energy_above_hull_meV_per_atom": 44, "magnetic_order": "none"}, "run_times": {"this_property": ["Our DFT code, r²SCAN single point with Bader charges (8 atoms, 528 k-points, spin-polarised): 25 s on 16 vCPUs (AMD EPYC)."]}}